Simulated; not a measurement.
{"formula": "PrAsO4", "space_group": "I4_1/a", "property": "phonon spectrum", "method": {"name": "harmonic phonons by finite displacements in r²SCAN", "program": "Our DFT code for the forces and phonopy 4.13 for the interpolation, with our own scripts for the force constants and sums", "known_error": "In our tests of r²SCAN on insulators without moments, the highest optical frequency at Γ, without any longitudinal shift, was typically 1.3% from the measured one (91 crystals) and the entropy at 298 K 1.2% (62), with nine in ten within about 6 and 4%, but one soft polar mode was 30% too low."}, "notes": ["The force constants are from frozen waves at 4 distinct wavevectors, on a superlattice that is at least 10 Å across.", "The LO–TO splitting is from Born charges and ε∞ found by perturbation theory in our DFT code with r²SCAN.", "The optical frequencies at Γ are without the shift of the longitudinal modes.", "The sums over the modes are given whether or not the crystal survives to each temperature, and leave out anharmonicity and thermal expansion.", "The sums also lack the part of the 4f electrons that are held in the core.", "An instability between the calculated wavevectors could be missed, as could a weak one to a uniform strain.", "The Debye temperature is that of a Debye spectrum with the same mean frequency, and can lie far from the usual one, which rests on the sound waves.", "The dispersion's lines are in the reciprocal axes of the conventional cell, and run from Γ up to the wave that doubles the primitive cell. A point with * is interpolated, which is least sure for the lowest branches, and can make a real mode imaginary. At ζ = 0 the longitudinal modes have their shift for that direction.", "Wavevectors q are in the reciprocal axes of the conventional cell.", "Our tests of these vibrations against measurement had no crystal with a partly filled 4f shell in the core.", "The remaining notes are on the crystal's structure and ground state.", "Pr is calculated as trivalent, with its 4f electrons held in the core, so their moment and levels are left out. Its PAW file is pslibrary's, regenerated with an added f projector that was set by agreement with VASP.", "Pr's filled 4f level can really lie above the anions' bands, and narrow the gap greatly.", "The gap in r²SCAN is usually too narrow, unless a real 4f level lies inside it."], "values": {"has_imaginary_modes": false, "highest_frequency_cm-1": 889, "optical_frequencies_at_gamma_cm-1": [119, 119, 135, 147, 147, 178, 178, 181, 211, 224, 240, 240, 280, 292, 292, 312, 353, 375, 389, 389, 434, 434, 463, 464, 470, 771, 784, 784, 788, 790, 790, 826, 834], "highest_longitudinal_frequency_at_gamma_cm-1": 889, "frequencies_at_zone_boundary_cm-1": {"q = (0, 0, 1)": [80, 80, 92, 92, 140, 140, 150, 150, 172, 172, 176, 176, 231, 231, 246, 246, 288, 288, 366, 366, 394, 394, 410, 410, 436, 436, 500, 500, 783, 783, 792, 792, 819, 819, 838, 838], "q = (1/2, 1/2, 0)": [89, 89, 100, 100, 135, 135, 155, 155, 194, 194, 204, 204, 211, 211, 269, 269, 285, 285, 329, 329, 377, 377, 427, 427, 448, 448, 468, 468, 768, 768, 797, 797, 828, 828, 835, 835], "q = (1/2, 0, 1/2)": [94, 103, 106, 111, 128, 154, 156, 173, 181, 186, 193, 198, 209, 231, 237, 278, 280, 301, 330, 345, 384, 386, 403, 438, 444, 449, 476, 476, 766, 768, 791, 795, 806, 831, 832, 877]}, "dispersion_cm-1": {"(ζ, 0, 0)": {"ζ = 0": [0, 0, 0, 119, 119, 135, 147, 178, 178, 181, 190, 211, 224, 240, 266, 280, 292, 292, 312, 353, 375, 389, 434, 434, 454, 463, 464, 470, 771, 784, 788, 790, 790, 826, 834, 889], "ζ = 1/2*": [96, 96, 114, 118, 126, 147, 165, 165, 172, 185, 199, 205, 211, 229, 237, 275, 279, 294, 338, 343, 386, 387, 401, 436, 443, 449, 472, 480, 767, 768, 790, 794, 806, 831, 832, 877], "ζ = 1": [80, 80, 92, 92, 140, 140, 150, 150, 172, 172, 176, 176, 231, 231, 246, 246, 288, 288, 366, 366, 394, 394, 410, 410, 436, 436, 500, 500, 783, 783, 792, 792, 819, 819, 838, 838]}, "(ζ, ζ, 0)": {"ζ = 0": [0, 0, 0, 119, 119, 135, 147, 178, 178, 181, 190, 211, 224, 240, 266, 280, 292, 292, 312, 353, 375, 389, 434, 434, 454, 463, 464, 470, 771, 784, 788, 790, 790, 826, 834, 889], "ζ = 1/4*": [57, 74, 110, 121, 128, 133, 167, 170, 178, 183, 195, 197, 225, 241, 250, 262, 281, 305, 320, 351, 353, 407, 408, 434, 451, 458, 466, 469, 770, 774, 790, 794, 802, 830, 831, 875], "ζ = 1/2": [89, 89, 100, 100, 135, 135, 155, 155, 194, 194, 204, 204, 211, 211, 269, 269, 285, 285, 329, 329, 377, 377, 427, 427, 448, 448, 468, 468, 768, 768, 797, 797, 828, 828, 835, 835]}, "(0, 0, ζ)": {"ζ = 0": [0, 0, 0, 119, 119, 135, 147, 147, 178, 178, 211, 214, 224, 240, 240, 280, 292, 292, 353, 356, 375, 389, 389, 434, 434, 464, 470, 517, 784, 784, 788, 790, 790, 826, 834, 855], "ζ = 1/2*": [49, 49, 81, 110, 110, 145, 145, 148, 172, 172, 196, 199, 233, 237, 237, 267, 290, 290, 354, 373, 376, 392, 392, 435, 435, 443, 486, 512, 782, 782, 792, 792, 798, 829, 831, 850], "ζ = 1": [80, 80, 92, 92, 140, 140, 150, 150, 172, 172, 176, 176, 231, 231, 246, 246, 288, 288, 366, 366, 394, 394, 410, 410, 436, 436, 500, 500, 783, 783, 792, 792, 819, 819, 838, 838]}}, "density_of_states": {"bin_width_cm-1": 50, "percent_of_modes": [0, 5, 11, 15, 9, 9, 5, 6, 10, 7, 0, 0, 0, 0, 0, 11, 8, 2]}, "mean_frequency_cm-1": 385, "mean_frequency_by_element_cm-1": {"Pr": 143, "As": 333, "O": 459}, "debye_temperature_of_the_mean_frequency_K": 739, "widest_gap_cm-1": 242, "branch_groups": [{"branches": 28, "range_cm-1": [0, 517], "kinetic_energy_percent": {"O": 61, "Pr": 21, "As": 17}}, {"branches": 8, "range_cm-1": [759, 889], "kinetic_energy_percent": {"O": 86, "As": 14}}], "zero_point_energy_meV_per_atom": 71.6, "vibrational_free_energy_meV_per_atom": {"50 K": 71, "100 K": 70, "200 K": 61, "298 K": 44, "600 K": -41, "1000 K": -208}, "vibrational_entropy_J_per_K_mol_atoms": {"50 K": 1.2, "100 K": 4.8, "200 K": 12.7, "298 K": 19.3, "600 K": 33.9, "1000 K": 45.9}, "isochoric_heat_capacity_J_per_K_mol_atoms": {"50 K": 2.8, "100 K": 8.1, "200 K": 14.8, "298 K": 18.4, "600 K": 22.7, "1000 K": 24.1}, "isochoric_specific_heat_at_298_K_J_per_g_K": 0.395, "mean_on_site_force_constant_N_per_m": {"Pr": 209, "As": 757, "O": 254}, "rms_displacement_along_one_axis_at_298_K_Å": {"Pr": 0.066, "As": 0.061, "O": 0.085}, "rms_displacement_along_one_axis_at_0_K_Å": {"Pr": 0.032, "As": 0.033, "O": 0.057}, "rms_displacement_by_axis_at_298_K_Å": {"Pr": {"c": 0.062, "perpendicular to c": 0.068}, "As": {"c": 0.065, "perpendicular to c": 0.059}, "O": {"c": 0.085, "perpendicular to c": 0.085}}}, "structure": {"origin_choice": 2, "cell": {"a": 5.15, "c": 11.743}, "sites": [["Pr", "4a", 0, 0.25, 0.125], ["As", "4b", 0, 0.25, 0.625], ["O", "16f", 0.1324, 0.0049, 0.702]], "relaxed_in": "r²SCAN", "starting_structure": "a calculated one from the Materials Project"}, "ground_state": {"method": "r²SCAN", "program": "our DFT code", "energy_above_hull_meV_per_atom": 0, "magnetic_order_without_4f_moments": "none"}, "notes_on_the_results": {"notes": ["The zone's boundary is listed only where a wave doubles the cell. The softest mode there has 72% of its kinetic energy on Pr, 15% on As and 13% on O, and moves the atoms mostly perpendicular to c. Pr moves furthest."]}, "run_times": {"this_property": ["Our DFT code, r²SCAN single point, 43 runs: from 9 s (12 atoms, 72 k-points) to 40 s (24 atoms, 36 k-points) on 4 vCPUs (AMD EPYC), summing to 21 min.", "Our DFT code, r²SCAN DFPT permittivity and Born charges with their ground state (12 atoms, 75 k-points): 95 s on 4 vCPUs (AMD EPYC 9R45).", "phonopy, phonon spectrum and thermal properties from given force constants (12 atoms): 6 s on 4 vCPUs (AMD EPYC).", "phonopy, phonon density of states from given force constants (12 atoms): 3 s on 4 vCPUs (AMD EPYC).", "phonopy, phonon dispersion from given force constants (12 atoms): 2 s on 4 vCPUs (AMD EPYC).", "Together these used 90 vCPU-minutes."]}}